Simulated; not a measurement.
{"formula": "SrZnSn(PO4)2", "space_group": "P-1", "property": "effective masses", "method": {"name": "r²SCAN without spin–orbit coupling or phonons, as the bare bands' conductivity masses, averaged over each edge's carriers at 300 K", "program": "The DFT code and BoltzTraP2 26.3.1", "known_error": "We have no test on bands as narrow as its holes', whose masses depend strongly on the functional, and whose real carriers often hop as small polarons, while in our tests the electrons' masses of 12 semiconductors were 8% off HSE06's."}, "notes": ["A carrier's mass is the harmonic mean over directions.", "The distance to the next band is the least at one k-point, among the states within 0.1 eV of the edge.", "Values are capped at 50 mₑ. A heavier mass is only rough, and the interpolation's noise can make it far too light.", "Coordinates of k are in the reciprocal axes of the conventional cell.", "The remaining notes are on the crystal's structure and ground state.", "The gap in r²SCAN is typically 20 to 30% too narrow, by our tests."], "values": {"electron_mass_mₑ": 2.4, "electron_masses_by_direction_mₑ": {"at 5° from a": 0.88, "at 18° from b": 11, "at 18° from the normal to the ab plane": 29}, "electron_density_of_states_mass_mₑ": 5.6, "effective_density_of_conduction_states_at_300_K_per_cm3": 3.3e+20, "conduction_bottom_at": "zone-boundary point k = (0.5, −0.5, 0)", "distance_to_the_next_conduction_band_eV": 0.4, "hole_mass_mₑ": 3.7, "hole_masses_by_direction_mₑ": {"along a": 1.3, "at 8° from b": 45, "at 7° from the normal to the ab plane": "over 50"}, "hole_density_of_states_mass_mₑ": 7.2, "effective_density_of_valence_states_at_300_K_per_cm3": 4.9e+20, "valence_top_at": "zone-boundary point k = (0.5, −0.5, 0)", "distance_to_the_next_valence_band_eV": 0.24}, "structure": {"cell": {"a": 5.343, "b": 8.291, "c": 9.474, "alpha": 109.89, "beta": 106.34, "gamma": 93.36}, "sites": [["Sr", "2i", 0.1144, 0.2622, 0.5089], ["Zn", "2i", 0.399, 0.6959, 0.8895], ["Sn", "2i", 0.0083, 0.8383, 0.1144], ["P", "2i", 0.1807, 0.5184, 0.245], ["P", "2i", 0.4513, 0.9776, 0.7365], ["O", "2i", 0.0516, 0.6052, 0.9014], ["O", "2i", 0.1328, 0.7083, 0.2697], ["O", "2i", 0.1704, 0.4918, 0.3937], ["O", "2i", 0.2441, 0.0419, 0.6331], ["O", "2i", 0.3048, 0.8215, 0.7501], ["O", "2i", 0.3061, 0.0676, 0.3169], ["O", "2i", 0.4473, 0.4982, 0.2125], ["O", "2i", 0.4055, 0.8735, 0.0958]], "relaxed_in": "r²SCAN", "starting_structure": "a calculated one from the Alexandria database"}, "ground_state": {"method": "r²SCAN", "program": "dft", "energy_above_hull_meV_per_atom": 38, "magnetic_order": "none"}, "notes_on_the_results": {"notes": ["Holes, whose edge lies at the zone-boundary point k = (0.5, −0.5, 0): 1.29 mₑ along a, 44.9 at 8° from b and 190 at 7° from the normal to the ab plane, with a harmonic mean of 3.74. Their density-of-states mass, with all bands and valleys, is 7.21 mₑ. At the edge's own wavevector, the next band lies 0.34 eV lower. Among the states within 0.1 eV of the edge, that vertical distance falls to about 0.24 eV."]}, "run_times": {"this_property": ["r²SCAN single point with band energies, 6 runs (26 atoms, 36 k-points): from 9 s (bands at 1 k-point) to 33 s (bands at 320 k-points) on 16 vCPUs (AMD EPYC), summing to 2.3 min.", "BoltzTraP2, band interpolation and Boltzmann transport (26 atoms, 4 bands, 605 irreducible k-points): 9 s on 4 vCPUs (AMD EPYC).", "Together these used 37 vCPU-minutes."]}}